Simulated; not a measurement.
{"material": "Pmmn Cu₃Al(021) on Fm-3m Ir(110)", "family": "joints between two conductors", "design": {"substrate": "Ir", "film": "Cu3Al", "fit": 1}, "method": "One abrupt interface between two stoichiometric slabs in vacuum, at 0 K, with the film strained to the substrate. Indices are on the axes of each space group's standard setting. Each crystal was relaxed beforehand in r²SCAN+rVV10 in VASP. The learned potential PET-MAD ranked its faces and endings, and with D3 chose the arrangement, and but for magnetic metals and some other magnets set the film's thinning and inner displacements and each slab's far face, which DFT holds as they are. r²SCAN+rVV10 in our DFT code (PAW, 480 eV, dipole correction) relaxed up to 6 Å on each side of the interface, and the same atoms of each slab alone, for up to three pairs of endings. The values are those of the pair with the highest work of separation less the cost of its two cuts, which is the potential's less what the bare slabs gain in DFT.", "check_against_measurements": {"summary": "The works were compared with published values for 30 pairs. The 6 pairs of solid elements, whose values rest on estimated surface energies, were 0.27 J/m² off (root mean square), but the 24 of a metal on a carbide, nitride or boride, mostly measured as liquid drops and then raised by 28% (the median by which the solid metals' calculated surface energies exceed their liquids' measured surface tensions), were 1.3 J/m² too high on average, and their differences hardly beat predicting none (1.15 against 1.26 J/m²). The work functions of 41 faces, nearly all of elements, were 0.31 eV off, and 0.11 eV too low on average. Works between other compounds, and the distance, are unchecked. About a fifth of the library was added after this comparison: most of its magnets, ordered alloys and semimetals, every crystal of over 24 atoms, and those with Pr, Nd or a noble gas.", "properties": {"work of separation": {"bar": "missed, with an error in a change of 1.18 J/m², against a bar of 0.45 and 1.44 for predicting no change", "least_change_taken_as_resolved": "1.45 J/m²"}, "contact potential": {"bar": "missed, with an error in a change of 0.41 eV, against a bar of 0.30 and 0.82 for predicting no change", "least_change_taken_as_resolved": "0.45 eV"}}}, "warnings": ["Nothing tests how far the two crystals would react in time, or whether this interface could be grown. Other faces, endings or oxygen contents can give very different values."], "caution": "Some of these results are doubtful; see the notes after them.", "substrate": {"formula": "Ir", "space_group": "Fm-3m", "lattice_lengths_A": [3.833, 3.833, 3.833], "face": "(110)", "cells_in_the_ending": 1, "outer_planes_before_relaxing": "Ir, Ir at 1.4 Å, Ir at 2.7 Å", "bare_work_function_eV": 5.06}, "film": {"formula": "Cu3Al", "space_group": "Pmmn", "lattice_lengths_A": [4.175, 5.096, 4.498], "face": "(021)", "cells_in_the_ending": 1, "outer_planes_before_relaxing": "Cu₃Al, Cu₃Al at 0.7 Å, Cu₃Al at 2.2 Å, Cu₃Al at 2.9 Å", "on_the_relaxed_bare_face": "each element's outermost atom lies at a depth of 0.0 Å for Al and 0.0 Å for Cu", "note": "The lattice lengths are the unstrained crystal's, and the bare levels the strained film's.", "bare_work_function_eV": 4.69}, "fit": "2 cells of Cu₃Al(021) on 8 of Ir(110), with [100] along [1-1-4], in 83.1 Å² and 168 atoms; the film is strained by +0.4% and −4.2% in the plane and +1.8% along its normal", "values": {"work_of_separation_J_per_m2": 4.49, "shortest_distance_across_A": 2.42, "contact_potential_eV": -0.37}, "standard_errors": {}, "definitions": {"work_of_separation_J_per_m2": "The energy to part the interface into two relaxed slabs, with the film still strained.", "shortest_distance_across_A": "The shortest distance between an atom of the substrate and one of the film.", "contact_potential_eV": "The film's work function less the substrate's, on the bare faces that join."}, "search": ["the learned potential PET-MAD, with D3's dispersion, relaxed 32 placings, and has a work of separation of 4.56 J/m² for this one", "Cu₃Al ends, before relaxing and in one cell of its face, in Cu₃Al, Cu₃Al at 0.7 Å, Cu₃Al at 2.2 Å, Cu₃Al at 2.9 Å"], "other_endings": [], "bonding": "shortest distance across 2.42 Å (Cu–Ir, the film's atom first); contacts within 1.17 times their covalent radii and 0.7 Å of both atoms' shortest: Cu–Ir 28.9 per nm² at 2.42–3.06 Å, Al–Ir 22.9 per nm² at 2.43–2.97 Å", "structure": {"cell_A": [[2.71, 7.665, 0.0], [-10.84, 0.0, 0.0], [0.0, 0.0, 38.4]], "symbols": "Ir Ir Ir Ir Ir Ir Ir Ir Ir Ir Ir Ir Ir Ir Ir Ir Ir Ir Ir Ir Ir Ir Ir Ir Ir Ir Ir Ir Ir Ir Ir Ir Ir Ir Ir Ir Ir Ir Ir Ir Ir Ir Ir Ir Ir Ir Ir Ir Ir Ir Ir Ir Ir Ir Ir Ir Ir Ir Ir Ir Ir Ir Ir Ir Ir Ir Ir Ir Ir Ir Ir Ir Cu Cu Al Cu Cu Al Cu Cu Cu Cu Al Cu Cu Al Cu Cu Cu Cu Al Cu Cu Al Cu Cu Cu Cu Al Cu Cu Al Cu Cu Cu Cu Al Cu Cu Al Cu Cu Cu Cu Al Cu Cu Al Cu Cu Cu Cu Al Cu Cu Al Cu Cu Cu Cu Al Cu Cu Al Cu Cu Cu Cu Al Cu Cu Al Cu Cu Cu Cu Al Cu Cu Al Cu Cu Cu Cu Al Cu Cu Al Cu Cu Cu Cu Al Cu Cu Al Cu Cu", "substrate_atoms": 72, "positions_from_the_learned_potential_A": [[-5.42, 7.66, 7.03], [-6.77, 1.92, 8.23], [-5.42, 7.66, 9.63], [-6.77, 1.92, 11.01], [-8.13, 0.0, 12.33], [-6.78, 1.92, 13.68], [-5.4, 7.66, 15.09], [-6.76, 1.96, 16.42], [-8.09, 0.1, 17.8], [-8.13, 3.83, 7.03], [-6.77, 5.75, 8.23], [-8.13, 3.83, 9.63], [-6.77, 5.75, 11.01], [-8.13, 3.83, 12.33], [-6.77, 5.75, 13.68], [-8.13, 3.86, 15.09], [-6.74, 5.74, 16.42], [-8.15, 3.96, 17.79], [-2.71, 7.66, 7.03], [-4.06, 1.92, 8.23], [-2.71, 7.66, 9.63], [-4.06, 1.92, 11.01], [-5.42, 0.0, 12.33], [-4.07, 1.91, 13.69], [-5.44, 0.0, 15.07], [-4.1, 1.9, 16.42], [-2.75, 7.57, 17.74], [-5.42, 3.83, 7.03], [-4.06, 5.75, 8.23], [-5.42, 3.83, 9.63], [-4.06, 5.75, 11.01], [-5.42, 3.83, 12.33], [-4.07, 5.74, 13.69], [-5.42, 3.83, 15.06], [-4.06, 5.72, 16.45], [-5.39, 3.81, 17.79], [0.0, 7.66, 7.03], [-1.35, 1.92, 8.23], [0.0, 7.66, 9.63], [-1.35, 1.92, 11.01], [-2.71, 0.0, 12.33], [-1.35, 1.92, 13.67], [-2.73, 0.0, 15.05], [-1.36, 1.87, 16.38], [-0.08, 7.66, 17.73], [-2.71, 3.83, 7.03], [-1.35, 5.75, 8.23], [-2.71, 3.83, 9.63], [-1.35, 5.75, 11.01], [-2.71, 3.83, 12.33], [-1.37, 5.75, 13.69], [-2.72, 3.81, 15.08], [-1.39, 5.73, 16.44], [-2.69, 3.71, 17.75], [-8.13, 7.66, 7.03], [-9.48, 1.92, 8.23], [-8.13, 7.66, 9.63], [-9.48, 1.92, 11.01], [0.0, 0.0, 12.33], [-9.47, 1.92, 13.7], [-10.81, 0.0, 15.05], [-9.46, 1.92, 16.43], [-10.8, 0.0, 17.74], [0.0, 3.83, 7.03], [1.36, 5.75, 8.23], [0.0, 3.83, 9.63], [1.36, 5.75, 11.01], [-0.0, 3.83, 12.33], [1.36, 5.75, 13.67], [0.0, 3.83, 15.02], [1.34, 5.82, 16.37], [0.02, 3.84, 17.61], [-6.6, 4.32, 31.34], [-4.24, 3.35, 31.33], [-1.88, 2.39, 31.37], [1.84, 5.28, 31.3], [-1.38, 0.0, 30.67], [-8.48, 2.89, 30.76], [-6.1, 1.92, 30.67], [-3.75, 0.96, 30.68], [-0.69, 1.92, 29.14], [-7.81, 4.8, 29.14], [-5.42, 3.84, 29.17], [-3.05, 2.87, 29.13], [-4.92, 1.44, 28.4], [-2.55, 0.48, 28.41], [-9.65, 3.35, 28.42], [-7.3, 2.41, 28.43], [-4.24, 3.36, 26.94], [-1.87, 2.4, 26.92], [-8.98, 5.27, 26.93], [-6.6, 4.32, 26.94], [-8.46, 2.87, 26.19], [-6.09, 1.92, 26.18], [-3.71, 0.96, 26.18], [1.36, 7.66, 26.18], [-7.82, 4.8, 24.71], [-5.45, 3.84, 24.7], [-3.08, 2.88, 24.7], [-0.71, 1.93, 24.69], [-2.61, 0.49, 24.04], [1.16, 3.34, 23.91], [-7.3, 2.38, 23.95], [-4.97, 1.46, 23.96], [-1.87, 2.4, 22.45], [1.81, 5.26, 22.46], [-6.6, 4.27, 22.5], [-4.25, 3.39, 22.49], [-6.12, 1.92, 21.62], [-3.83, 1.05, 21.81], [1.33, 7.66, 22.08], [-8.46, 2.79, 21.74], [-5.37, 3.82, 20.31], [-2.94, 3.0, 20.29], [-0.94, 2.01, 18.98], [-7.89, 4.7, 20.34], [-9.69, 3.15, 19.73], [-7.09, 2.19, 19.13], [-4.54, 1.69, 19.2], [-2.42, 0.51, 20.07], [-7.95, 0.49, 31.34], [-2.88, 7.18, 31.33], [-0.52, 6.23, 31.37], [0.48, 1.45, 31.3], [-0.02, 3.84, 30.67], [-7.13, 6.72, 30.76], [-4.74, 5.75, 30.67], [-2.39, 4.8, 30.68], [0.67, 5.75, 29.14], [-9.16, 0.97, 29.14], [-6.78, 0.01, 29.17], [-1.7, 6.71, 29.13], [-3.57, 5.28, 28.4], [-1.2, 4.32, 28.41], [-8.3, 7.18, 28.42], [-5.95, 6.25, 28.43], [-2.88, 7.19, 26.94], [-0.51, 6.23, 26.92], [-10.33, 1.44, 26.93], [-7.96, 0.49, 26.94], [-7.11, 6.71, 26.19], [-4.74, 5.76, 26.18], [-2.36, 4.79, 26.18], [0.01, 3.83, 26.18], [-9.17, 0.97, 24.71], [-6.81, 0.01, 24.7], [-1.72, 6.71, 24.7], [0.65, 5.76, 24.69], [-1.21, 4.33, 23.92], [-8.27, 7.17, 24.03], [-5.91, 6.21, 23.98], [-3.57, 5.29, 23.94], [-0.57, 6.25, 22.34], [-10.33, 1.42, 22.34], [-7.96, 0.46, 22.45], [-2.94, 7.22, 22.44], [-4.78, 5.77, 21.65], [-2.46, 4.91, 21.68], [-0.03, 3.83, 21.72], [-7.07, 6.62, 21.86], [-4.06, 7.65, 20.14], [-1.74, 6.9, 20.07], [0.97, 5.69, 18.98], [-9.1, 0.82, 20.12], [2.44, 7.17, 20.09], [-6.29, 5.91, 19.07], [-3.7, 5.44, 19.26], [-1.18, 4.57, 19.68]], "relaxed_positions_A": [[-5.42, 7.66, 7.03], [-6.77, 1.92, 8.23], [-5.42, 7.66, 9.63], [-6.77, 1.92, 11.01], [-8.13, 0.0, 12.33], [-6.78, 1.92, 13.69], [-5.41, 7.66, 15.07], [-6.77, 1.94, 16.4], [-8.1, 0.08, 17.78], [-8.13, 3.83, 7.03], [-6.77, 5.75, 8.23], [-8.13, 3.83, 9.63], [-6.77, 5.75, 11.01], [-8.13, 3.83, 12.33], [-6.77, 5.75, 13.69], [-8.13, 3.85, 15.08], [-6.75, 5.75, 16.4], [-8.14, 3.95, 17.8], [-2.71, 7.66, 7.03], [-4.06, 1.92, 8.23], [-2.71, 7.66, 9.63], [-4.06, 1.92, 11.01], [-5.42, 0.0, 12.33], [-4.07, 1.91, 13.7], [-5.44, 0.0, 15.06], [-4.09, 1.9, 16.4], [-2.74, 7.59, 17.74], [-5.42, 3.83, 7.03], [-4.06, 5.75, 8.23], [-5.42, 3.83, 9.63], [-4.06, 5.75, 11.01], [-5.42, 3.83, 12.33], [-4.07, 5.74, 13.7], [-5.42, 3.83, 15.06], [-4.06, 5.74, 16.42], [-5.4, 3.82, 17.78], [0.0, 7.66, 7.03], [-1.35, 1.92, 8.23], [0.0, 7.66, 9.63], [-1.35, 1.92, 11.01], [-2.71, 0.0, 12.33], [-1.36, 1.91, 13.68], [-2.73, -0.0, 15.04], [-1.36, 1.88, 16.36], [-0.07, 7.65, 17.73], [-2.71, 3.83, 7.03], [-1.35, 5.75, 8.23], [-2.71, 3.83, 9.63], [-1.35, 5.75, 11.01], [-2.71, 3.83, 12.33], [-1.37, 5.75, 13.7], [-2.71, 3.81, 15.08], [-1.38, 5.74, 16.41], [-2.69, 3.71, 17.77], [-8.13, 7.66, 7.03], [-9.48, 1.92, 8.23], [-8.13, 7.66, 9.63], [-9.48, 1.92, 11.01], [0.0, 0.0, 12.33], [-9.47, 1.92, 13.71], [-10.82, 0.0, 15.04], [-9.46, 1.91, 16.4], [-10.82, 0.01, 17.74], [0.0, 3.83, 7.03], [1.36, 5.75, 8.23], [0.0, 3.83, 9.63], [1.36, 5.75, 11.01], [0.0, 3.83, 12.33], [1.36, 5.75, 13.68], [-0.0, 3.83, 15.02], [1.35, 5.8, 16.36], [0.01, 3.83, 17.62], [-6.58, 4.33, 31.41], [-4.22, 3.36, 31.4], [-1.86, 2.4, 31.44], [1.86, 5.29, 31.37], [-1.36, 0.01, 30.74], [-8.46, 2.9, 30.84], [-6.07, 1.93, 30.75], [-3.73, 0.97, 30.75], [-0.67, 1.93, 29.21], [-7.78, 4.81, 29.21], [-5.4, 3.85, 29.24], [-3.03, 2.89, 29.2], [-4.9, 1.45, 28.47], [-2.53, 0.49, 28.48], [-9.63, 3.36, 28.49], [-7.28, 2.42, 28.5], [-4.22, 3.37, 27.01], [-1.85, 2.41, 26.99], [-8.95, 5.28, 27.0], [-6.58, 4.33, 27.01], [-8.44, 2.88, 26.26], [-6.07, 1.93, 26.25], [-3.69, 0.97, 26.25], [1.38, 7.67, 26.25], [-7.8, 4.82, 24.78], [-5.43, 3.85, 24.77], [-3.06, 2.89, 24.78], [-0.69, 1.94, 24.76], [-2.58, 0.5, 24.1], [1.19, 3.35, 23.96], [-7.28, 2.39, 24.0], [-4.95, 1.47, 24.0], [-1.85, 2.43, 22.53], [1.82, 5.28, 22.51], [-6.59, 4.27, 22.54], [-4.24, 3.4, 22.53], [-6.1, 1.92, 21.63], [-3.8, 1.05, 21.86], [1.34, 7.68, 22.12], [-8.44, 2.79, 21.76], [-5.34, 3.82, 20.3], [-2.89, 3.0, 20.33], [-0.98, 2.0, 18.97], [-7.9, 4.69, 20.36], [-9.71, 3.16, 19.75], [-7.06, 2.16, 19.1], [-4.45, 1.73, 19.14], [-2.44, 0.44, 20.08], [-7.93, 0.5, 31.41], [-2.86, 7.19, 31.4], [-0.5, 6.24, 31.44], [0.5, 1.46, 31.37], [-0.0, 3.85, 30.74], [-7.11, 6.73, 30.84], [-4.72, 5.76, 30.75], [-2.37, 4.81, 30.75], [0.69, 5.76, 29.21], [-9.14, 0.98, 29.21], [-6.76, 0.02, 29.24], [-1.68, 6.72, 29.2], [-3.55, 5.29, 28.47], [-1.18, 4.33, 28.48], [-8.27, 7.2, 28.49], [-5.93, 6.26, 28.5], [-2.86, 7.2, 27.01], [-0.49, 6.24, 26.99], [-10.31, 1.45, 27.0], [-7.94, 0.5, 27.01], [-7.09, 6.72, 26.26], [-4.72, 5.77, 26.25], [-2.34, 4.8, 26.25], [0.03, 3.84, 26.25], [-9.15, 0.98, 24.78], [-6.79, 0.02, 24.77], [-1.7, 6.72, 24.78], [0.67, 5.77, 24.76], [-1.19, 4.35, 23.98], [-8.25, 7.19, 24.08], [-5.89, 6.22, 24.02], [-3.56, 5.3, 23.98], [-0.55, 6.26, 22.41], [-10.32, 1.44, 22.38], [-7.95, 0.47, 22.5], [-2.93, 7.23, 22.49], [-4.79, 5.78, 21.67], [-2.44, 4.92, 21.72], [-0.02, 3.85, 21.76], [-7.07, 6.63, 21.9], [-4.09, 7.65, 20.17], [-1.79, 6.92, 20.1], [1.02, 5.69, 18.95], [-9.09, 0.82, 20.13], [2.46, 7.21, 20.12], [-6.32, 5.9, 19.06], [-3.71, 5.45, 19.24], [-1.15, 4.6, 19.7]], "largest_force_eV_per_A": 0.04}, "notes_on_the_results": {"warnings": ["The joined cell has rearranged, moving an atom of Al in Cu₃Al by 1.4 Å, and another search could end elsewhere.", "The crystals have begun to react or mix, and the values include that. These atoms have lost at least half of their shortest bonds to their own crystal, and are bonded to the other: 1 Al of Cu₃Al (from Cu to Ir)."]}, "run_times": ["structure search with the learned potential PET-MAD and D3 (168 atoms): 344 s on 16 vCPUs (AMD EPYC).", "r²SCAN+rVV10 relaxation of a slab in our DFT code, 3 runs (72 to 168 atoms): 38 to 389 s each on 16 vCPUs (AMD EPYC).", "r²SCAN+rVV10 single point of a slab in our DFT code (168 atoms): 265 s on 60 vCPUs (AMD EPYC).", "r²SCAN+rVV10 single point of a slab in our DFT code, 2 runs (72 to 96 atoms): 70 to 123 s each on 16 vCPUs (AMD EPYC)."]}